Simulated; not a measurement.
{"formula": "Sc6C2ON2", "space_group": "C2/m", "property": "relaxed structure and formation energy", "method": {"name": "r²SCAN", "program": "dft", "known_error": "On compounds other than oxides and halides in our tests, it missed measured formation enthalpies by 0.06 eV per atom and volumes by 1.6% on average. Its competing phases and elements may have used any of our builds. Put on one zero, their energies agreed within 0.13 meV per atom in nine of ten, but about one magnetic run in fifty ended in another state."}, "notes": ["A learned potential took the relaxation's first steps, and DFT finished it. No distortion of lower symmetry was looked for, except any that an order of spins or orbitals brings, so the crystal may be unstable against one.", "The hull is built from a list of measured and predicted phases of these elements, in the same method. Most of those were relaxed by a learned potential and then loosely by DFT, which in a few left the potential's cell as it was.", "In our tests the cohesive energies of 22 transition metals missed by 0.4 eV per atom on average, and a compound carries its elements' errors in proportion.", "The states at the Fermi level are averaged over about 0.1 eV.", "A label such as Sc1 counts that element's sites, in the structure's order.", "The formation energy is relative to hcp Sc (ferromagnetic in r²SCAN, unlike the real metal; the moments lower that metal by about 40 meV per Sc atom), graphite, O₂ molecules and N₂ molecules.", "Our list of phases has no other structure of this formula, so none was compared."], "values": {"formation_energy_eV_per_atom": -1.718, "energy_above_hull_meV_per_atom": 13, "cohesive_energy_eV_per_atom": 6.43, "band_gap_eV": 0.0, "states_at_fermi_level_per_eV_per_atom": 0.21, "unenhanced_sommerfeld_coefficient_mJ_per_K2_per_mol_of_atoms": 0.51, "density_g_per_cm3": 3.89, "volume_Å3_per_atom": 13.11, "magnetic_order": "none", "dimensions_of_bonding": 3, "is_polar": false, "nearest_neighbours_Å": {"Sc–O": 2.17, "Sc–C": 2.22, "Sc–N": 2.24}, "neighbours": {"Sc1": "1 O at 2.17 Å, 2 C at 2.29 Å, 2 N at 2.29 Å and 12 Sc at 3.14 to 3.40 Å", "Sc2": "2 C at 2.22 and 2.31 Å, 2 N at 2.24 and 2.27 Å, 1 O at 2.36 Å and 12 Sc at 3.12 to 3.45 Å", "C": "6 Sc (2 at 2.22, 2 at 2.29 and 2 at 2.31 Å)", "O": "6 Sc (2 at 2.17 and 4 at 2.36 Å)", "N": "6 Sc (2 at 2.24, 2 at 2.27 and 2 at 2.29 Å)"}, "lowest_mixture_of_other_formulas": [{"formula": "Sc6ON5", "space_group": "C2/m", "share_of_atoms": 0.436, "formation_energy_eV_per_atom": -2.419, "structure_is_from": "Alexandria"}, {"formula": "Sc2C", "space_group": "R-3m", "share_of_atoms": 0.218, "formation_energy_eV_per_atom": -0.579, "structure_is_by_analogy": true}, {"formula": "Sc2CO", "space_group": "I4_1/amd", "share_of_atoms": 0.218, "formation_energy_eV_per_atom": -2.146, "structure_is_from": "our own calculations"}, {"formula": "Sc4C3", "space_group": "I-43d", "share_of_atoms": 0.127, "formation_energy_eV_per_atom": -0.641, "structure_is_from": "the Materials Project"}], "energy_above_that_mixture_meV_per_atom": 13}, "structure": {"cell": {"a": 5.626, "b": 9.732, "c": 5.587, "beta": 109.45}, "sites": [["Sc", "4i", 0.2377, 0, 0.763], ["Sc", "8j", 0.2457, 0.1773, 0.2497], ["C", "4g", 0, 0.3345, 0], ["O", "2a", 0, 0, 0], ["N", "4h", 0, 0.1653, 0.5]], "relaxed_in": "r²SCAN", "before_relaxation": {"source": "a calculated one from the Alexandria database", "space_group": "C2/m", "cell": {"a": 5.645, "b": 9.774, "c": 5.605, "beta": 109.44}, "sites": [["Sc", "4i", 0.2373, 0, 0.7634], ["Sc", "8j", 0.2451, 0.1777, 0.2495], ["C", "4g", 0, 0.3348, 0], ["O", "2a", 0, 0, 0], ["N", "4h", 0, 0.1652, 0.5]]}}, "notes_on_the_results": {"notes": ["Through its 2 C, 1 O and 2 N, each Sc shares edges with 8 Sc, and corners with 9 Sc (Sc–N/C/O–Sc 94 to 180°).", "No lower state came from starting with parallel spins.", "It has no gap, as the valence and conduction bands overlap, by at least 0.23 eV."]}, "run_times": {"relaxation_and_ground_state": ["The learned potential PET-MAD, first guess at the structure, which DFT may not use (11 atoms): 10 s on 4 vCPUs (AMD EPYC).", "r²SCAN single point, 2 runs (11 atoms): 12 s (4×4×4 k-mesh, spin-polarised) and 14 s (240 k-points, light settings) on 4 vCPUs (AMD EPYC).", "r²SCAN single point, 3 runs (11 atoms): from 9 s (240 k-points, spin-polarised, light settings) to 12 s (600 k-points) on 16 vCPUs (AMD EPYC), summing to 31 s.", "r²SCAN relaxation (11 atoms, 288 k-points, 5 steps): 10 s on 16 vCPUs (AMD EPYC).", "r²SCAN single point with band energies, 3 runs (11 atoms, 288 k-points): from 7 s (bands at 39 k-points) to 33 s (bands at 1,551 k-points) on 16 vCPUs (AMD EPYC), summing to 57 s.", "Together these used 29 vCPU-minutes."]}}